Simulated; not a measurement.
{"formula": "CeZn2Ga2", "space_group": "I4/mmm", "property": "Bader charges", "method": {"name": "r²SCAN, with Bader's analysis of the density", "program": "our DFT code", "known_error": "In our tests on over 100 crystals, our DFT code's and VASP's mean charges of an element differed by 0.01 e in the median, and by about 0.3 e at most, in perchlorates, where our DFT code's match a calculation with all the electrons."}, "notes": ["A Bader charge is not an oxidation state: in a salt it's usually smaller, and in an alloy it also counts how the atoms share the space.", "Our own script averages the atoms' charges, and gives any maximum of the density on a bond between two like atoms of a non-metal or metalloid to those atoms.", "Electrons between the atoms, as in an electride, count as an atom's unless the density has a maximum there.", "The remaining notes are on the crystal's structure and ground state.", "r²SCAN leaves the 4f electron of trivalent Ce at the Fermi level, which can make an insulator a metal. A partly filled 4f shell has several states in r²SCAN, and a calculation can end in one that is up to 0.1 eV per atom above the lowest.", "r²SCAN can give a metal moments that are too large, or that the real one lacks, and can choose the wrong order."], "values": {"mean_charges_e": {"Ce": 1.46, "Zn": -0.39, "Ga": -0.34}, "mean_basin_volumes_Å3": {"Ce": 22.1, "Zn": 17.3, "Ga": 19.2}}, "structure": {"cell": {"a": 4.27, "c": 10.423}, "sites": [["Ce", "2a", 0, 0, 0], ["Zn", "4e", 0, 0, 0.3841], ["Ga", "4d", 0, 0.5, 0.25]], "relaxed_in": "r²SCAN", "starting_structure": "a calculated one from the Open Quantum Materials Database"}, "ground_state": {"method": "r²SCAN", "program": "our DFT code", "energy_above_hull_meV_per_atom": 43, "magnetic_order": "antiferromagnetic"}, "notes_on_the_results": {"notes": ["The remaining notes are on the crystal's structure and ground state.", "The crystal lies 43 meV per atom above another structure of this formula, one built by analogy with a form of SmZn₂Ga₂, in space group I4/mmm too but with its atoms arranged differently."]}, "run_times": {"this_property": ["Our DFT code, r²SCAN single point with Bader charges (10 atoms, 512 k-points, spin-polarised): 70 s on 16 vCPUs (Intel Xeon)."]}}